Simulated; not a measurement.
{"formula": "C2H6N4O", "space_group": "P2_1/c", "property": "refractive index and optical absorption", "method": {"name": "r²SCAN+rVV10 by independent particles, moved to HSE06's gap, without excitons, local fields, phonons or spin–orbit coupling", "program": "dft", "known_error": "In our tests on three crystals of molecules or rare-gas atoms the refractive index was 6 to 9% too high, partly because their relaxed cells are denser than the measured ones."}, "notes": ["Local fields, which are strong in a molecule or a molecular ion, would lower the index most along its bonds, and can halve the birefringence, though they hardly changed a carbonate's.", "The onsets rest on HSE06's gap, which is too narrow in such crystals, and leave out excitons, which lower a real edge and so take back much of that error, or reverse it. In our two tests, that gap lay 0.3 and 0.4 eV above the measured edge of absorption.", "Coordinates of k are in the reciprocal axes of the conventional cell.", "The remaining notes are on the crystal's structure and ground state.", "In a crystal of molecules, the gap in r²SCAN+rVV10 was typically 35 to 45% narrower than by G₀W₀ in our tests."], "structure": {"cell": {"a": 3.712, "b": 10.996, "c": 11.01, "beta": 91.75}, "sites": [["C", "4e", 0.0825, 0.1678, 0.2558], ["C", "4e", 0.1793, 0.7442, 0.9121], ["H", "4e", 0.1731, 0.1146, 0.8023], ["H", "4e", 0.2308, -0.0076, 0.897], ["H", "4e", 0.2721, 0.5613, 0.9118], ["H", "4e", 0.3958, 0.6372, 0.0462], ["H", "4e", 0.5133, 0.1128, 0.9102], ["H", "4e", 0.4819, 0.518, 0.7117], ["O", "4e", 0.1764, 0.6586, 0.4728], ["N", "4e", 0.0567, 0.7364, 0.7932], ["N", "4e", 0.2159, 0.0854, 0.3086], ["N", "4e", 0.3087, 0.6402, 0.9585], ["N", "4e", 0.3569, 0.0608, 0.8502]], "relaxed_in": "r²SCAN+rVV10", "starting_structure": "a measured one from the Crystallography Open Database"}, "values": {"refractive_index_at_long_wavelengths": 1.67, "electronic_permittivity": 2.8, "refractive_index_at_589_nm": 1.7, "refractive_index_at_589_nm_by_polarisation": {"at 31° from a": 1.48, "at 33° from c": 1.78, "along b": 1.81}, "birefringence_at_long_wavelengths": 0.309, "birefringence_at_589_nm": 0.331, "abbe_number": 38, "onset_of_direct_absorption_at_1_per_μm_eV": 6.17, "onset_above_band_gap_eV": 0.12, "onset_of_direct_absorption_at_10_per_μm_eV": 6.26, "direct_absorption_at_589_nm_per_μm": 0, "efficiency_of_an_ideal_solar_cell_0.5_μm_thick_by_direct_absorption_percent": 0.0}, "ground_state": {"method": "r²SCAN+rVV10", "program": "dft", "energy_above_hull_meV_per_atom": 65, "magnetic_order": "none"}, "notes_on_the_results": {"notes": ["Every transition is moved up by 0.98 eV, which makes the least direct gap 6.05 eV, as in HSE06. That is also its band gap.", "The transition across r²SCAN+rVV10's least direct gap, at the zone-boundary point k = (0.5, 0, 0), is forbidden or nearly so: its Kane energy 2|p|²/m is under 0.01 eV. The first transition at that point whose mean Kane energy is 1 eV or more lies 0.14 eV higher.", "Some polarisation reaches 1 per μm at 6.16 eV, and at 6.33 eV all of them do, a spread of 0.17 eV. The first polarisation lies at 20° from c and the last at 25° from a, 83° apart.", "Up to 13 eV, the mean ε₂, smoothed by 0.1 eV, has peaks of 6.8 at 6.5 eV, 2.2 at 7.5 eV, 2.6 at 8.7 eV and 1.8 at 10.1 eV.", "The remaining notes are on the crystal's structure and ground state.", "Its volume ends 6% smaller than in the measured structure from which it began. The calculation leaves out thermal and zero-point expansion."]}, "run_times": {"this_property": ["HSE06 single point with band energies (52 atoms, 12 k-points, bands at 4 k-points): 31 s on 16 vCPUs (AMD EPYC).", "r²SCAN+rVV10 single point with independent-particle optics (52 atoms, 40 k-points, 20-point k-mesh for the optics, 196 bands, k·p interpolation between the k-points): 32 s on 16 vCPUs (AMD EPYC).", "r²SCAN+rVV10 single point with independent-particle optics (52 atoms, 40 k-points, 1 k-point for the optics, 81 empty bands): 26 s on 16 vCPUs (AMD EPYC).", "Together these used 24 vCPU-minutes."]}}